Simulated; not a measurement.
{"formula": "K3Li2ZnF8", "space_group": "C2/m", "property": "effective masses", "method": {"name": "r²SCAN without spin–orbit coupling or phonons, as the bare bands' conductivity masses, averaged over each edge's carriers at 300 K", "program": "The DFT code and BoltzTraP2 26.3.1"}, "notes": ["A carrier's mass is the harmonic mean over directions.", "The distance to the next band is the least at one k-point, among the states within 0.1 eV of the edge.", "The moments are held in their order, which a real crystal may have lost at 300 K. Another order, even of nearly the same energy, can halve or double a heavy mass.", "Values are capped at 50 mₑ. A heavier mass is only rough, and the interpolation's noise can make it far too light.", "The magnetic cell is 4 times as large as the crystal's primitive cell. That folds the bands, so the next band can be the same one, brought from another wavevector.", "The remaining notes are on the crystal's structure and ground state.", "Where the moments lie on non-metals, the gap in r²SCAN can be far narrower than a hybrid functional's.", "r²SCAN can choose the wrong magnetic order, or give one to a crystal that really has none."], "caution": "Some of these results are doubtful; see the notes after them.", "values": {"electron_mass_mₑ": "over 50", "electron_masses_by_direction_mₑ": {"along b": "over 50", "along c": "over 50", "normal to the bc plane": "over 50"}, "electron_density_of_states_mass_mₑ": 16, "effective_density_of_conduction_states_at_300_K_per_cm3": 1.5e+21, "distance_to_the_next_conduction_band_of_its_spin_eV": 0.0, "hole_mass_mₑ": "over 50", "hole_masses_by_direction_mₑ": {"along b": 26, "along a": "over 50", "normal to the ab plane": "over 50"}, "hole_density_of_states_mass_mₑ": 27, "effective_density_of_valence_states_at_300_K_per_cm3": 3.5e+21, "distance_to_the_next_valence_band_of_its_spin_eV": 0.0}, "structure": {"cell": {"a": 9.807, "b": 5.692, "c": 7.202, "beta": 94.1}, "sites": [["K", "2a", 0, 0, 0], ["K", "4i", 0.3313, 0, 0.3545], ["Li", "4i", 0.3441, 0, 0.762], ["Zn", "2c", 0, 0, 0.5], ["F", "4i", 0.1616, 0, 0.7007], ["F", "4i", 0.4011, 0, 0.0139], ["F", "8j", 0.0879, 0.2428, 0.3439]], "relaxed_in": "r²SCAN", "starting_structure": "a calculated one from the Alexandria database"}, "ground_state": {"method": "r²SCAN", "program": "dft", "energy_above_hull_meV_per_atom": 43, "magnetic_order": "antiferromagnetic", "kind_of_order_is_decided_in_this_method": false}, "notes_on_the_results": {"notes": ["Electrons: 53 mₑ along b, 290 along c and 31000 normal to the bc plane, with a harmonic mean of 130. Their density-of-states mass, with all bands and valleys, is 15.6 mₑ. At the edge's own wavevector, the next band of its spin lies 0.07 eV higher. Among the states within 0.1 eV of the edge, that vertical distance falls to zero.", "Holes: 26.0 mₑ along b, 170 along a and 910 normal to the ab plane, with a harmonic mean of 66. Their density-of-states mass, with all bands and valleys, is 27.0 mₑ. At the edge's own wavevector, the next band of its spin lies 0.01 eV lower. Among the states within 0.1 eV of the edge, that vertical distance falls to zero.", "The gap of these bands, 0.52 eV, is well under HSE06's, 2.56, so their edges may be other states than the real ones, or have other shapes.", "The remaining notes are on the crystal's structure and ground state.", "The crystal's relaxation began in space group P-3m1 with 14 atoms in the primitive cell, and didn't keep that symmetry.", "The magnetic order is undecided, since a start with parallel spins from this structure ends lower.", "Against the structure on which the magnetic orders were first compared, the lowest one's relaxation strains the crystal by up to 4.4% and shifts atoms by up to 0.67 Å.", "Relaxed from the crystal's structure, a start with parallel spins ends as low or lower, so the magnetic order is in doubt."], "on_the_method": {"known_error": "We have no test on magnets or on bands as narrow as its electrons' and holes', whose masses depend strongly on the functional, and whose real carriers often hop as small polarons."}}, "run_times": {"this_property": ["r²SCAN single point with band energies, 6 runs (56 atoms, 144 k-points, spin-polarised): from 96 s (bands at 25 k-points) to 6.0 min (bands at 160 k-points) on 16 vCPUs, summing to 23 min.", "BoltzTraP2, band interpolation and Boltzmann transport (56 atoms, 20 bands, 72 irreducible k-points): 5 s on 4 vCPUs (AMD EPYC).", "Together these used 6.2 vCPU-hours."]}}